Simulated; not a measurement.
{"formula": "La2PdAuGe2", "space_group": "P-6m2", "property": "plasma frequency and Fermi velocity", "method": {"name": "r²SCAN", "program": "The DFT code and BoltzTraP2 26.3.1", "known_error": "In our tests on 28 metals, its plasma frequencies missed the measured ones by 13% in the median and were mostly too high, most of all in the magnets Fe and FeSn, at 1.7 and 2.6 times the measured."}, "notes": ["BoltzTraP2 interpolated the bands from 288 irreducible k-points. The sums over the Fermi surface are at 300 K, without spin–orbit coupling. The plasma frequency is Drude's, unscreened. All electrons are taken to have one mean free path λ, which isn't calculated. Correlations that make electrons heavier are left out."], "values": {"plasma_frequency_eV": 3.08, "rms_fermi_velocity_1e5_m_per_s": 5.15, "resistivity_times_mean_free_path_1e-16_ohm_m2": 28.4, "lowest_plasma_frequency_eV": 0.84, "highest_plasma_frequency_eV": 3.72, "resistivity_times_mean_free_path_along_best_axis_1e-16_ohm_m2": 19.5, "resistivity_times_mean_free_path_along_worst_axis_1e-16_ohm_m2": 330}, "structure": {"cell": {"a": 4.399, "c": 8.474}, "sites": [["La", "2g", 0, 0, 0.2417], ["Pd", "1c", "1/3", "2/3", 0], ["Au", "1f", "2/3", "1/3", 0.5], ["Ge", "1d", "1/3", "2/3", 0.5], ["Ge", "1e", "2/3", "1/3", 0]], "relaxed_in": "r²SCAN", "starting_structure": "a calculated one from the Open Quantum Materials Database"}, "ground_state": {"method": "r²SCAN", "program": "dft", "energy_above_hull_meV_per_atom": 7, "magnetic_order": "none"}, "notes_on_the_results": {"notes": ["The plasma frequency is 3.72 eV in the ab plane and 0.84 along c, with a root mean square of 3.08. On their own k-mesh, these sums have 0.32 states per eV and atom at the Fermi level.", "The resistivity times λ is 19.5 × 10⁻¹⁶ Ω m² in the ab plane and 330 along c, with a harmonic mean of 28.4."]}, "run_times": {"this_property": ["r²SCAN single point with band energies, 2 runs (6 atoms, 405 k-points): 16 s (bands at 64 k-points) and 25 s (bands at 135 k-points) on 4 vCPUs (AMD EPYC).", "r²SCAN single point with band energies, 3 runs (6 atoms, 405 k-points): from 10 s (bands at 288 k-points) to 14 s (bands at 320 k-points) on 16 vCPUs (AMD EPYC), summing to 37 s.", "BoltzTraP2, band interpolation and Boltzmann transport, 3 runs (6 atoms): from 4 s (5 bands, 64 irreducible k-points) to 6 s (6 bands, 288 irreducible k-points) on 4 vCPUs (AMD EPYC), summing to 16 s.", "Together these used 14 vCPU-minutes."]}}